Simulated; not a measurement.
{"formula": "Sn3GeSe4", "space_group": "Pmn2_1", "property": "relaxed structure and formation energy", "method": {"name": "r²SCAN+rVV10", "program": "dft"}, "notes": ["The values with spin–orbit coupling rest on a further run, with no atom moved. All the others leave it out.", "The hull is built from a list of measured and predicted phases of these elements, in the same method. Most of those were relaxed by a learned potential and then loosely by DFT, which in a few left the potential's cell as it was.", "A label such as Sn1 counts that element's sites, in the structure's order.", "The formation energy is relative to grey Sn, diamond Ge and trigonal Se.", "Its two gaps alone don't show whether spin–orbit coupling has inverted the bands.", "With spin–orbit coupling a gap in r²SCAN+rVV10 is usually too narrow, unless the bands are inverted, so it needn't be nearer the real one than the gap without."], "caution": "Some of these results are doubtful; see the notes after them.", "values": {"formation_energy_eV_per_atom": -0.364, "energy_above_hull_meV_per_atom": 55, "cohesive_energy_eV_per_atom": 3.52, "band_gap_eV": 0.37, "gap_is_direct": true, "least_direct_gap_eV": 0.37, "density_g_per_cm3": 5.86, "volume_Å3_per_atom": 26.38, "magnetic_order": "none", "formation_energy_with_spin_orbit_eV_per_atom": -0.356, "band_gap_with_spin_orbit_eV": 0.21, "least_direct_gap_with_spin_orbit_eV": 0.21, "dimensions_of_bonding": 3, "is_polar": true, "nearest_neighbours_Å": {"Ge–Se": 2.58, "Sn–Se": 2.84}, "neighbours": {"Sn1": "6 Se at 2.84 to 3.16 Å [SnSe₆ octahedron, uneven bonds, angles 81 to 98°]", "Sn2": "6 Se at 2.85 to 3.12 Å [SnSe₆ octahedron, angles 83 to 94°]", "Ge": "4 Se (1 at 2.58, 1 at 2.59 and 2 at 2.91 Å, the nearest two 98° apart) [GeSe₄, with angles of 93, 95, 98 and 168°; 2 more Se at 3.40 Å]", "Se1": "1 Ge at 2.59 Å and 4 Sn (1 at 2.85, 2 at 2.97 and 1 at 3.13 Å)", "Se2": "1 Ge at 2.58 Å and 4 Sn (1 at 2.84, 2 at 2.97 and 1 at 3.16 Å)", "Se3": "5 Sn at 2.85 to 3.12 Å and 1 Ge at 2.91 Å"}, "shortest_distances_of_other_pairs_Å": {"Sn–Ge": 3.96}, "lowest_mixture_of_other_formulas": [{"formula": "SnSe", "space_group": "Pnma", "share_of_atoms": 0.75, "formation_energy_eV_per_atom": -0.478, "structure_is_from": "the Materials Project"}, {"formula": "GeSe", "space_group": "R-3m", "share_of_atoms": 0.25, "formation_energy_eV_per_atom": -0.242, "structure_is_from": "Alexandria"}], "energy_above_that_mixture_meV_per_atom": 55}, "structure": {"cell": {"a": 11.83, "b": 5.971, "c": 5.974}, "sites": [["Sn", "2a", 0, 0.2412, 0], ["Sn", "4b", 0.2498, 0.7526, 0.0022], ["Ge", "2a", 0, 0.7867, 0.4833], ["Se", "2a", 0, 0.2181, 0.5234], ["Se", "2a", 0, 0.7676, 0.0514], ["Se", "4b", 0.2446, 0.7547, 0.5251]], "relaxed_in": "r²SCAN+rVV10", "before_relaxation": {"source": "a calculated one from the Alexandria database", "space_group": "Pmn2_1", "cell": {"a": 11.961, "b": 6.032, "c": 6.045}, "sites": [["Sn", "2a", 0, 0.2412, 0], ["Sn", "4b", 0.2499, 0.7513, 0.0032], ["Ge", "2a", 0, 0.7874, 0.4803], ["Se", "2a", 0, 0.2223, 0.5209], ["Se", "2a", 0, 0.7629, 0.0475], ["Se", "4b", 0.2439, 0.7515, 0.5217]]}}, "notes_on_the_results": {"notes": ["DFT reaches this structure both by itself and after a learned potential has taken the relaxation's first steps. No distortion of lower symmetry was looked for, except any that an order of spins or orbitals brings, so the crystal may be unstable against one.", "With a gap as narrow as this crystal's, r²SCAN+rVV10 can put the wrong valley lowest, as it does in Ge.", "Through its 6 Se, Sn1 shares edges with 8 Sn and 1 Ge, and corners with 4 Sn (Sn–Se–Sn 168 to 175°) and 4 Ge. Through its 6 Se, Sn2 shares edges with 8 Sn and 2 Ge, and corners with 6 Sn (Sn–Se–Sn 168 to 178°) and 2 Ge. Through its 4 Se, Ge shares edges with 5 Sn, and corners with 8 Sn.", "Another structure of this formula, one from OQMD in space group Pm, lies 41 meV per atom below the crystal. That structure has a formation energy of −0.405 eV per atom and 26.4 Å³ per atom, and is listed with 8 atoms in its primitive cell. On its own mesh of k-points, that structure's gap is 0.9 eV in r²SCAN+rVV10 (a full calculation, which looks between those k-points, may find it up to 1 eV narrower, or closed).", "The GeSe in the mixture lies 29 meV per atom below a measured form, which is in space group Pnma (COD 1528768).", "No moments survive from a start with parallel spins.", "The band gap is direct, at a point near k = (0.19, 0.5, 0.47). Here k is in the reciprocal axes of the conventional cell.", "In r²SCAN+rVV10, a gap as narrow as this crystal's is often half the real one, or less."], "on_the_method": {"known_error": "On compounds with a large volume per atom in our tests, it missed measured formation enthalpies by 0.06 eV per atom and volumes by 1.7% on average. Its competing phases and elements may have used any of our builds. Put on one zero, their energies agreed within 0.13 meV per atom in nine of ten, but about one magnetic run in fifty ended in another state."}}, "run_times": {"relaxation_and_ground_state": ["The learned potential PET-MAD, first guess at the structure, which DFT may not use (16 atoms): 11 s on 4 vCPUs (AMD EPYC).", "r²SCAN+rVV10 single point, 3 runs (16 atoms): from 18 s (36 k-points) to 43 s (24 k-points, spin-polarised) on 4 vCPUs (AMD EPYC), summing to 94 s.", "r²SCAN+rVV10 relaxation, 4 runs (16 atoms): from 13 s (24 k-points, 5 steps) to 37 s (100 k-points, 7 steps) on 16 vCPUs (AMD EPYC), summing to 1.7 min.", "r²SCAN+rVV10 single point with band energies, 5 runs (16 atoms, 64 k-points): from 13 s (bands at 9 k-points) to 32 s (bands at 95 k-points) on 16 vCPUs (AMD EPYC), summing to 96 s.", "r²SCAN+rVV10+SOC single point with band energies, 2 runs (16 atoms, 36 k-points): 28 s (bands at 15 k-points) and 37 s (with a search for the band edges over many further k-points) on 16 vCPUs (AMD EPYC).", "Together these used 77 vCPU-minutes."]}}